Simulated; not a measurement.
{"formula": "MnSnSbO6", "space_group": "C2/c", "property": "refractive index and optical absorption", "method": {"name": "r²SCAN+U by independent particles, moved to HSE06's gap, without excitons, local fields, phonons or spin–orbit coupling", "program": "dft", "known_error": "We have no test on magnets, and in our tests on 54 other crystals with direct gaps over 1.2 eV, it missed the refractive index measured below the gap by 3% on average."}, "notes": ["The onsets share the error of HSE06's gap. In our tests on 44 magnetic insulators of 3d metals, HSE06 missed the measured gap, mostly an edge of absorption, by 0.7 eV on average, and was usually too wide.", "Coordinates of k are in the reciprocal axes of the conventional cell.", "The remaining notes are on the crystal's structure and ground state.", "In our tests on oxides, the gap in r²SCAN with a U missed measured ones by 0.5 eV on average, and was about as often too wide as too narrow.", "r²SCAN+U can choose the wrong magnetic order, or give one to a crystal that really has none.", "With a U, an order of the d orbitals can distort a crystal far more than it really does."], "caution": "Some of these results are doubtful; see the notes after them.", "values": {"refractive_index_at_long_wavelengths": 2.14, "electronic_permittivity": 4.57, "refractive_index_at_589_nm": 2.29, "refractive_index_at_589_nm_by_polarisation": {"at 35° from c": 2.27, "along b": 2.28, "at 34° from a": 2.32}, "birefringence_at_long_wavelengths": 0.048, "birefringence_at_589_nm": 0.052, "abbe_number": null, "onset_of_direct_absorption_at_1_per_μm_eV": 2.47, "onset_above_band_gap_eV": 0.25, "onset_of_direct_absorption_at_10_per_μm_eV": 2.8, "direct_absorption_at_589_nm_per_μm": 0, "efficiency_of_an_ideal_solar_cell_0.5_μm_thick_by_direct_absorption_percent": 11.6}, "structure": {"cell": {"a": 5.124, "b": 9.164, "c": 8.779, "beta": 91.16}, "sites": [["Mn", "4a", 0, 0, 0], ["Sn", "4e", 0, 0.3206, 0.25], ["Sb", "4e", 0, 0.6523, 0.25], ["O", "8f", 0.1684, 0.4939, 0.372], ["O", "8f", 0.1696, 0.191, 0.8679], ["O", "8f", 0.1745, 0.1509, 0.3766]], "relaxed_in": "r²SCAN+U (U = 1.7 eV on Mn)", "starting_structure": "a calculated one from the Alexandria database"}, "ground_state": {"method": "r²SCAN+U", "program": "dft", "energy_above_hull_meV_per_atom": 140, "magnetic_order": "ferromagnetic"}, "notes_on_the_results": {"notes": ["Every transition is moved up by 1.41 eV, which makes the least direct gap 2.34 eV, as in HSE06. The band gap in HSE06 is 2.22 eV, and without phonons nothing is absorbed between the two.", "The transition across r²SCAN+U's least direct gap, at the zone-boundary point k = (0, 1, 0), is forbidden or nearly so: its Kane energy 2|p|²/m is under 0.01 eV. The first transition at that point whose mean Kane energy is 1 eV or more lies 2.63 eV higher.", "Some polarisation reaches 1 per μm at 2.45 eV, and at 2.58 eV all of them do, a spread of 0.13 eV. The first polarisation lies at 43° from a and the last at 40° from c, 85° apart.", "Up to 9 eV, the mean ε₂, smoothed by 0.1 eV, has peaks of 3.1 at 3.1 eV and 3.1 at 7.7 eV.", "The mean index rises by 0.2560 from 656 to 486 nm, for an Abbe number of 5.1, which doesn't count, since the crystal absorbs at or near those wavelengths.", "Sunlight (AM1.5G) offers 10.2 mA/cm² above the band gap of 2.22 eV, of which a film 500 nm thick on a mirror, with no reflection at its front, absorbs 6.6 by direct transitions. With only the radiative loss of a perfect absorber with that gap, a film's efficiency would be 11.6%. That is as uncertain as the absorption near the edge.", "The shift exceeds the gap that it corrects, so the strength of the absorption near the edge is uncertain. Where that absorption is strong, the index is uncertain too, even at long wavelengths. In a magnet one shift for all transitions is crude, and those within an ion's own shell, which colour many such crystals, are missing. If p, d or f levels of Sb form a band edge, spin–orbit coupling mixes them, which can brighten a weak or forbidden transition, though not one that parity forbids, and can shrink the spread between polarisations.", "The remaining notes are on the crystal's structure and ground state.", "The crystal's relaxation began in space group P-31c with 18 atoms in the primitive cell, and didn't keep that symmetry."]}, "run_times": {"this_property": ["HSE06 single point with band energies (18 atoms, 32 k-points, bands at 2 k-points, spin-polarised): 32 s on 16 vCPUs (AMD EPYC).", "r²SCAN+U single point with independent-particle optics (18 atoms, 180 k-points, 90-point k-mesh for the optics, 142 bands, k·p interpolation between the k-points, spin-polarised): 64 s on 16 vCPUs (AMD EPYC).", "r²SCAN+U single point with independent-particle optics (18 atoms, 180 k-points, 1 k-point for the optics, 33 empty bands, spin-polarised): 36 s on 16 vCPUs (AMD EPYC).", "Together these used 35 vCPU-minutes."]}}